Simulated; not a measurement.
{"formula": "Sr2Pd3AgSn4", "space_group": "P-4m2", "property": "Mössbauer parameters", "of": {"nucleus": "119Sn"}, "method": {"name": "r²SCAN", "program": "dft", "known_error": "In our tests its isomer shifts missed 27 measured ones by 0.12 mm/s on average, and its splittings were typically a quarter off, and too large for tin(II)."}, "notes": ["The parameters are for atoms at rest. Velocities are for the γ ray of 23.87 keV. The splitting has the sign of eQVzz, for the excited level's tabulated quadrupole moment Q of −132 mb (Stone, IAEA, INDC(NDS)-0833, 2021). A site's number counts its element's sites in the structure's order.", "The isomer shift is against CaSnO₃ or SnO₂, from the density at the nucleus by a straight line that is fitted to the measured shifts of 27 sites. How well it ranks similar crystals hasn't been tested.", "Spin–orbit coupling is left out, which can move the gradients at and beside Sn. In our tests it moved some heavy elements' by next to nothing, and Bi's in Bi₂Se₃ by over half."], "structure": {"cell": {"a": 4.655, "c": 10.935}, "sites": [["Sr", "2g", 0, 0.5, 0.2471], ["Pd", "1a", 0, 0, 0], ["Pd", "2g", 0, 0.5, 0.6266], ["Ag", "1b", 0.5, 0.5, 0], ["Sn", "1c", 0.5, 0.5, 0.5], ["Sn", "1d", 0, 0, 0.5], ["Sn", "2g", 0, 0.5, 0.8703]], "relaxed_in": "r²SCAN", "starting_structure": "a calculated one from the Alexandria database"}, "values": {"sites": {"Sn1": {"isomer_shift_mm_per_s": 1.87, "quadrupole_splitting_mm_per_s": 0.96, "Vzz_1e21_V_per_m2": -11.6, "asymmetry": 0, "Vzz_axis": "along c"}, "Sn2": {"isomer_shift_mm_per_s": 1.87, "quadrupole_splitting_mm_per_s": 1.03, "Vzz_1e21_V_per_m2": -12.4, "asymmetry": 0, "Vzz_axis": "along c"}, "Sn3": {"isomer_shift_mm_per_s": 1.9, "quadrupole_splitting_mm_per_s": -0.14, "Vzz_1e21_V_per_m2": 1.66, "asymmetry": 0.25, "Vzz_axis": "along c (towards a neighbouring Pd)"}}, "mean_isomer_shift_mm_per_s": 1.88}, "ground_state": {"method": "r²SCAN", "program": "dft", "energy_above_hull_meV_per_atom": 12, "magnetic_order": "none"}, "notes_on_the_results": {"notes": ["At Sn3, a coarser mesh of k-points changes the quadrupole splitting by 0.01 mm/s.", "By Löwdin's projections, Sn1's valence shell holds 1.37 s and 2.72 p electrons, of which the p orbital along the axis of Vzz holds 1.04 electrons, and the two across it 0.84 each on average; Sn2's valence shell holds 1.38 s and 2.72 p electrons, of which the p orbital along the axis of Vzz holds 1.05 electrons, and the two across it 0.84 each on average; Sn3's valence shell holds 1.41 s and 2.96 p electrons, of which the p orbital along the axis of Vzz holds 0.94 electrons, and the two across it 1.01 each on average. These counts move charge from anions to cations, so they compare only between sites with like neighbours, and to about 0.03 electron. In our tests such counts followed large changes of a gradient, but not always those of about 10%. In a few test crystals an s electron was worth about +3.6 mm/s of shift, and a p electron −0.4."]}, "run_times": {"this_property": ["r²SCAN single point with electric field gradients (10 atoms, 1,620 k-points): 29 s on 16 vCPUs (AMD EPYC).", "r²SCAN single point with electric field gradients (10 atoms, 768 k-points): 52 s on 4 vCPUs (AMD EPYC).", "r²SCAN single point (10 atoms, 384 k-points): 41 s on 4 vCPUs (AMD EPYC).", "Together these used 14 vCPU-minutes."]}}